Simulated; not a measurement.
{"series": "Loss of a proton from Ti(IV) with 1 × catecholate, at a net charge of q", "what_changes": "the net charge q, by protons", "about": "These values are gathered from the members' own records, and the series may have further members that aren't given here. A pair of members is compared in the methods that have both. The methods disagree on it if two put it in opposite orders, each by more than any stated margin, and it's otherwise too close to tell if one is within that margin. Signs are counted likewise. A percentage is null where the mean size is within the margin. Agreement between methods doesn't show that they're right.", "quantities": [{"quantity": "pKa, with 12 outer waters", "methods_and_checks": ["Single points in def2-TZVPD and SMD water, with any CCSD(T) in a local approximation (DLPNO) and near its basis limit, on B3LYP-D4's structures and vibrations of the lowest forms that a learned potential proposed, at 25 °C. Any CCSD(T) has ωB97M-V's outer waters. All methods share their arrangements, which scatter by about 6 kJ/mol a solute, so small differences between members may be chance. Against 183 pKa values of complexes and oxoacids that were measured, or follow from measured constants, ωB97M-V's values with 12 outer waters were 1.6 powers of ten off on average (26% of their mean size), with a mean error of −0.3. The other methods' average misses were: PBE0-D3(BJ) 2.2, r²SCAN-D4 2.6, CCSD(T) 2.1 (on 81). Between like-charged cases that differ only in the ion or the ligand, the 1548 changes were off by 55% of their measured mean size, and 90% of the 1221 of a power of ten or more had the right sign. Within one oxidation state, the 563 changes were off by 80% of their measured mean size, and 85% of the 362 of a power of ten or more had the right sign. The check of ωB97M-V, whose marks were 2 powers of ten, 50% and 85%, was missed. ", {"for": ["q = 0"], "about": "The local approximation can err more for a metal's oxo ions than for other species. On seven such reactions it was within 0.04 eV of canonical CCSD(T) for four, and off by 1.0, 2.2 and 2.3 powers of ten for the rest, the last being for HMnO₄'s pKa with no outer waters, which it puts at −2.0 against the canonical −4.3 (about 50% off)."}], "members": [{"member": "q = +2", "note": "[Ti(C₆H₅O₂)(OH)(H₂O)₄]²⁺ ⇌ [Ti(C₆H₄O₂)(OH)(H₂O)₄]⁺ + H⁺.", "ωB97M-V": 0.5, "PBE0-D3(BJ)": 1.9, "r²SCAN-D4": -1.2}, {"member": "q = 0", "note": "[Ti(C₆H₄O₂)(OH)₂(H₂O)₂] ⇌ [Ti(C₆H₄O₂)(OH)₃(H₂O)]⁻ + H⁺.", "ωB97M-V": 1.4, "PBE0-D3(BJ)": 1.5, "r²SCAN-D4": 0.4, "CCSD(T)": 2.2}], "agreement": {"margin": 0.5, "all methods": {"on_each_member's_sign": {"agree": 0, "disagree": 1, "too_close_to_tell": 1}, "on_each_pair's_order": {"agree": 0, "disagree": 0, "too_close_to_tell": 1}}, "PBE0-D3(BJ) against ωB97M-V": {"on_each_member's_sign": {"agree": 1, "disagree": 0, "too_close_to_tell": 1}, "on_each_pair's_order": {"agree": 0, "disagree": 0, "too_close_to_tell": 1}, "mean_difference": 0.75, "mean_absolute_difference_as_percent_of_the_mean_size": 78.9, "mean_absolute_difference_in_changes_between_members_as_percent_of_their_mean_size": 144.4}, "r²SCAN-D4 against ωB97M-V": {"on_each_member's_sign": {"agree": 0, "disagree": 0, "too_close_to_tell": 2}, "on_each_pair's_order": {"agree": 1, "disagree": 0}, "mean_difference": -1.35, "mean_absolute_difference_as_percent_of_the_mean_size": 142.1, "mean_absolute_difference_in_changes_between_members_as_percent_of_their_mean_size": 77.8}}}, {"quantity": "pKa, with no outer waters", "methods_and_checks": ["Single points in def2-TZVPD and SMD water, with any CCSD(T) in a local approximation (DLPNO) and near its basis limit, on B3LYP-D4's structures and vibrations of the lowest forms that a learned potential proposed, at 25 °C. Each species' form was chosen by ωB97M-V, allowing for outer waters, and so needn't be its lowest without them, or in another method. Against 184 pKa values of complexes and oxoacids that were measured, or follow from measured constants, ωB97M-V's values with no outer waters were 3.7 powers of ten off on average (61% of their mean size), with a mean error of −1.6. The other methods' average misses were: PBE0-D3(BJ) 3.7, r²SCAN-D4 3.6, LC-ωPBE-D3(BJ) 3.8, CCSD(T) 4.3 (on 98). Between like-charged cases that differ only in the ion or the ligand, the 1583 changes were off by 91% of their measured mean size, and 87% of the 1256 of a power of ten or more had the right sign. Within one oxidation state, the 564 changes were off by 118% of their measured mean size, and 85% of the 363 of a power of ten or more had the right sign. The check of ωB97M-V, whose marks were 2 powers of ten, 50% and 85%, was missed. ", {"for": ["q = 0"], "about": "The local approximation can err more for a metal's oxo ions than for other species. On seven such reactions it was within 0.04 eV of canonical CCSD(T) for four, and off by 1.0, 2.2 and 2.3 powers of ten for the rest, the last being for HMnO₄'s pKa with no outer waters, which it puts at −2.0 against the canonical −4.3 (about 50% off)."}], "members": [{"member": "q = +2", "note": "[Ti(C₆H₅O₂)(OH)(H₂O)₄]²⁺ ⇌ [Ti(C₆H₄O₂)(OH)(H₂O)₄]⁺ + H⁺.", "ωB97M-V": -5.2, "PBE0-D3(BJ)": -2.1, "r²SCAN-D4": -4.9, "LC-ωPBE-D3(BJ)": -1.7}, {"member": "q = 0", "note": "[Ti(C₆H₄O₂)(OH)₂(H₂O)₂] ⇌ [Ti(C₆H₄O₂)(OH)₃(H₂O)]⁻ + H⁺.", "ωB97M-V": 2.9, "PBE0-D3(BJ)": 5.6, "r²SCAN-D4": 4.4, "LC-ωPBE-D3(BJ)": 5.8, "CCSD(T)": 5.3}], "agreement": {"margin": 0.5, "all methods": {"on_each_member's_sign": {"agree": 2, "disagree": 0}, "on_each_pair's_order": {"agree": 1, "disagree": 0}}, "PBE0-D3(BJ) against ωB97M-V": {"on_each_member's_sign": {"agree": 2, "disagree": 0}, "on_each_pair's_order": {"agree": 1, "disagree": 0}, "mean_difference": 2.9, "mean_absolute_difference_as_percent_of_the_mean_size": 71.6, "mean_absolute_difference_in_changes_between_members_as_percent_of_their_mean_size": 4.9}, "r²SCAN-D4 against ωB97M-V": {"on_each_member's_sign": {"agree": 2, "disagree": 0}, "on_each_pair's_order": {"agree": 1, "disagree": 0}, "mean_difference": 0.9, "mean_absolute_difference_as_percent_of_the_mean_size": 22.2, "mean_absolute_difference_in_changes_between_members_as_percent_of_their_mean_size": 14.8}, "LC-ωPBE-D3(BJ) against ωB97M-V": {"on_each_member's_sign": {"agree": 2, "disagree": 0}, "on_each_pair's_order": {"agree": 1, "disagree": 0}, "mean_difference": 3.2, "mean_absolute_difference_as_percent_of_the_mean_size": 79.0, "mean_absolute_difference_in_changes_between_members_as_percent_of_their_mean_size": 7.4}}}]}